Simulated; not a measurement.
{"formula": "Ba2Pd4CuSb3", "space_group": "P-4m2", "property": "relaxed structure and formation energy", "method": {"name": "r²SCAN", "program": "dft", "known_error": "On compounds other than oxides and halides in our tests, it missed measured formation enthalpies by 0.06 eV per atom and volumes by 1.6% on average. Its competing phases and elements may have used any of our builds. Put on one zero, their energies agreed within 0.13 meV per atom in nine of ten, but about one magnetic run in fifty ended in another state."}, "notes": ["A learned potential took the relaxation's first steps, and DFT finished it. No distortion of lower symmetry was looked for, except any that an order of spins or orbitals brings, so the crystal may be unstable against one.", "The values with spin–orbit coupling rest on a further run, with no atom moved. All the others leave it out.", "The hull is built from a list of measured and predicted phases of these elements, in the same method. Most of those were relaxed by a learned potential and then loosely by DFT, which in a few left the potential's cell as it was.", "In our tests the cohesive energies of 22 transition metals missed by 0.4 eV per atom on average, and a compound carries its elements' errors in proportion.", "The states at the Fermi level are averaged over about 0.1 eV.", "A label such as Pd1 counts that element's sites, in the structure's order.", "The formation energy is relative to bcc Ba, fcc Pd (ferromagnetic in r²SCAN, unlike the real metal; the moments lower that metal by about 10 meV per Pd atom), fcc Cu and rhombohedral Sb.", "Our list of phases has no other structure of this formula, so none was compared."], "values": {"formation_energy_eV_per_atom": -0.754, "energy_above_hull_meV_per_atom": 26, "cohesive_energy_eV_per_atom": 3.95, "band_gap_eV": 0.0, "states_at_fermi_level_per_eV_per_atom": 0.48, "unenhanced_sommerfeld_coefficient_mJ_per_K2_per_mol_of_atoms": 1.14, "density_g_per_cm3": 8.03, "volume_Å3_per_atom": 23.34, "magnetic_order": "none", "formation_energy_with_spin_orbit_eV_per_atom": -0.75, "band_gap_with_spin_orbit_eV": 0.0, "states_at_fermi_level_with_spin_orbit_per_eV_per_atom": 0.49, "dimensions_of_bonding": 3, "is_polar": false, "nearest_neighbours_Å": {"Pd–Cu": 2.65, "Pd–Sb": 2.65, "Ba–Cu": 3.5}, "neighbours": {"Ba": "2 Cu at 3.50 Å, 6 Sb (2 at 3.50 and 4 at 3.58 Å) and 8 Pd (4 at 3.58 and 4 at 3.59 Å) [1 more Sb at 4.06 Å]", "Pd1 and Pd2": "4 Sb at 2.71 Å, 4 Pd at 3.32 Å and 4 Ba at 3.58 Å", "Pd3": "2 Cu at 2.65 Å, 3 Sb (2 at 2.65 and 1 at 2.72 Å) and 4 Ba at 3.59 Å", "Cu": "4 Pd at 2.65 Å, 4 Sb at 3.32 Å and 4 Ba at 3.50 Å", "Sb1": "4 Pd at 2.65 Å, 4 Cu at 3.32 Å and 4 Ba at 3.50 Å", "Sb2": "5 Pd (4 at 2.71 and 1 at 2.72 Å) and 4 Ba at 3.58 Å [1 more Ba at 4.06 Å]"}, "lowest_mixture_of_other_formulas": [{"formula": "Ba3Pd4Sb4", "space_group": "C2/m", "share_of_atoms": 0.611, "formation_energy_eV_per_atom": -0.961, "structure_is_from": "Alexandria"}, {"formula": "BaPd5Sb3", "space_group": "Cmcm", "share_of_atoms": 0.2, "formation_energy_eV_per_atom": -0.693, "structure_is_from": "Alexandria"}, {"formula": "PdCu3", "space_group": "P4/mmm", "share_of_atoms": 0.133, "formation_energy_eV_per_atom": -0.102, "structure_is_from": "the Materials Project"}, {"formula": "BaPd3Sb", "space_group": "I4_1md", "share_of_atoms": 0.056, "formation_energy_eV_per_atom": -0.74, "structure_is_by_analogy": true}], "energy_above_that_mixture_meV_per_atom": 26}, "structure": {"cell": {"a": 4.69, "c": 10.613}, "sites": [["Ba", "2g", 0, 0.5, 0.255], ["Pd", "1a", 0, 0, 0], ["Pd", "1b", 0.5, 0.5, 0], ["Pd", "2g", 0, 0.5, 0.6157], ["Cu", "1c", 0.5, 0.5, 0.5], ["Sb", "1d", 0, 0, 0.5], ["Sb", "2g", 0, 0.5, 0.8724]], "relaxed_in": "r²SCAN", "before_relaxation": {"source": "a calculated one from the Alexandria database", "space_group": "P-4m2", "cell": {"a": 4.713, "c": 10.74}, "sites": [["Ba", "2g", 0, 0.5, 0.2553], ["Pd", "1a", 0, 0, 0], ["Pd", "1b", 0.5, 0.5, 0], ["Pd", "2g", 0, 0.5, 0.6175], ["Cu", "1c", 0.5, 0.5, 0.5], ["Sb", "1d", 0, 0, 0.5], ["Sb", "2g", 0, 0.5, 0.8719]]}}, "notes_on_the_results": {"notes": ["No lower state came from starting with parallel or opposed spins."]}, "run_times": {"relaxation_and_ground_state": ["The learned potential PET-MAD, first guess at the structure, which DFT may not use (10 atoms): 19 s on 4 vCPUs (AMD EPYC).", "r²SCAN single point, 7 runs (10 atoms): from 18 s (75 k-points, spin-polarised) to 38 s (384 k-points) on 4 vCPUs (AMD EPYC), summing to 3.0 min.", "r²SCAN single point, 3 runs (20 atoms, 72 k-points, spin-polarised, light settings): 19 to 34 s each on 16 vCPUs (AMD EPYC), summing to 80 s.", "r²SCAN relaxation (10 atoms, 192 k-points, 4 steps): 14 s on 16 vCPUs (AMD EPYC).", "r²SCAN single point with band energies (10 atoms, 196 k-points, bands at 121 k-points): 20 s on 16 vCPUs (AMD EPYC).", "r²SCAN single point with density of states (10 atoms, 72 k-points, 576-point k-mesh for the density of states): 39 s on 4 vCPUs (AMD EPYC).", "r²SCAN+SOC single point with density of states (10 atoms, 72 k-points, 576-point k-mesh for the density of states): 37 s on 16 vCPUs (AMD EPYC).", "Together these used 56 vCPU-minutes."]}}